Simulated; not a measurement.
{"formula": "BiMnPa2O8", "space_group": "I-4", "property": "relaxed structure and formation energy", "method": {"name": "r²SCAN", "program": "dft", "known_error": "On compounds of Pa to Cm in our tests, with or without rVV10, it missed over 50 measured formation enthalpies by 0.07 to 0.08 eV per atom and 147 volumes by 2.2% on average. Its competing phases and elements may have used any of our builds. Put on one zero, their energies agreed within 0.13 meV per atom in nine of ten, but about one magnetic run in fifty ended in another state."}, "notes": ["A learned potential took the relaxation's first steps, and DFT finished it. No distortion of lower symmetry was looked for, except any that an order of spins or orbitals brings, so the crystal may be unstable against one.", "The values with spin–orbit coupling rest on a further run, with no atom moved and the spins started along c. All the others leave it out. With Pa to Cm we haven't tested the coupling's effect on the formation energy against measurement, and it can differ much between functionals and between programs.", "The hull is built from a list of measured and predicted phases of these elements, in the same method. Most of those were relaxed by a learned potential and then loosely by DFT, which in a few left the potential's cell as it was.", "In our tests the cohesive energies of 22 transition metals missed by 0.4 eV per atom on average, and a compound carries its elements' errors in proportion.", "In our tests the cohesive energies of Th to Cm missed by up to 1 eV per atom.", "Without spin–orbit coupling, which lowers free atoms of Tl, Pb, Bi and Po, the cohesive energy is too high.", "A label such as Pa1 counts that element's sites, in the structure's order.", "Our list of phases has no other structure of this formula, so none was compared.", "Few compounds of Pa have been made, so a missing competing phase is likelier than usual.", "Protactinium has no stable isotope, so this crystal is radioactive.", "r²SCAN can choose the wrong magnetic order, or give one to a crystal that really has none."], "caution": "Some of these results are doubtful; see the notes after them.", "values": {"formation_energy_eV_per_atom": -2.866, "energy_above_hull_meV_per_atom": 113, "cohesive_energy_eV_per_atom": 6.28, "band_gap_eV": 0.62, "gap_is_direct": true, "least_direct_gap_eV": 0.62, "density_g_per_cm3": 8.92, "volume_Å3_per_atom": 13.24, "magnetic_order": "ferromagnetic", "kind_of_order_is_decided_in_this_method": false, "net_moment_μB_per_formula_unit": 4.0, "formation_energy_with_spin_orbit_eV_per_atom": -2.838, "band_gap_with_spin_orbit_eV": 0.57, "dimensions_of_bonding": 3, "is_polar": false, "nearest_neighbours_Å": {"Mn–O": 1.93, "Pa–O": 2.14, "Bi–O": 2.26}, "neighbours": {"Bi": "8 O (4 at 2.26 and 4 at 2.73 Å) [BiO₄ tetrahedron, angles 102 to 126°]", "Mn": "4 O at 1.93 Å [MnO₄ tetrahedron, angles 103 to 123°]", "Pa1": "8 O (4 at 2.14 and 4 at 2.55 Å)", "Pa2": "8 O (4 at 2.28 and 4 at 2.32 Å) [PaO₈ triangular dodecahedron]", "O1": "2 Pa at 2.14 and 2.28 Å and 1 Bi at 2.26 Å", "O2": "1 Mn at 1.93 Å, 2 Pa at 2.32 and 2.55 Å and 1 Bi at 2.73 Å"}, "shortest_distances_of_other_pairs_Å": {"Bi–Pa": 3.82, "Mn–Pa": 3.82, "Bi–Mn": 3.83, "Pa–Pa": 3.83}, "lowest_mixture_of_other_formulas": [{"formula": "BiPaO4", "space_group": "R-3m", "share_of_atoms": 0.5, "formation_energy_eV_per_atom": -2.845, "structure_is_from": "our own calculations"}, {"formula": "MnPaO4", "space_group": "P2/c", "share_of_atoms": 0.5, "formation_energy_eV_per_atom": -3.113, "structure_is_by_analogy": true}], "energy_above_that_mixture_meV_per_atom": 113}, "structure": {"cell": {"a": 5.403, "c": 10.886}, "sites": [["Bi", "2a", 0, 0, 0], ["Mn", "2c", 0, 0.5, 0.25], ["Pa", "2b", 0, 0, 0.5], ["Pa", "2d", 0, 0.5, 0.75], ["O", "8g", 0.1886, 0.2938, 0.5936], ["O", "8g", 0.2056, 0.2615, 0.3343]], "relaxed_in": "r²SCAN", "before_relaxation": {"source": "a calculated one from the Alexandria database", "space_group": "I-4", "cell": {"a": 5.446, "c": 10.93}, "sites": [["Bi", "2a", 0, 0, 0], ["Mn", "2c", 0, 0.5, 0.25], ["Pa", "2b", 0, 0, 0.5], ["Pa", "2d", 0, 0.5, 0.75], ["O", "8g", 0.1917, 0.2881, 0.5969], ["O", "8g", 0.2122, 0.261, 0.3388]]}}, "notes_on_the_results": {"notes": ["Another state ties with parallel spins, which are shown by convention.", "The lowest orders that were compared lie within 1 meV per magnetic atom of each other, so in this method the crystal would order only below about 10 K, if at all, unless other pairs of spins couple more strongly.", "Through its 8 O, Bi shares edges with 8 Pa, and corners with 4 Mn. Through its 4 O, Mn shares corners with 4 Bi and 8 Pa. Through its 8 O, each Pa shares edges with 4 Bi and 4 Pa, and corners with 4 Mn.", "The formation energy is relative to rhombohedral Bi, antiferromagnetic δ-Mn (lower in r²SCAN than its usual form), tetragonal Pa and O₂ molecules.", "The magnetic order is undecided, since the lowest states are too close to rank with confidence.", "The gap depends on the order: in r²SCAN and on the same k-points, another state, with opposed spins and no net moment, has a gap that is 0.20 eV wider.", "The band gap is direct, at the zone-boundary point k = (0.5, 0.5, 0.5). Both edges of the gap belong to the majority spin. Here k is in the reciprocal axes of the conventional cell.", "Spin–orbit coupling changes the gap by at most a third, and on average narrows the direct gaps by under a third of the least one, so the bands are taken not to be inverted by it.", "Without a U, the gap in r²SCAN of a compound with moments on an open d shell can be several times too narrow."]}, "run_times": {"relaxation_and_ground_state": ["The learned potential PET-OMat, first guess at the structure, which DFT may not use (12 atoms): 9 s on 4 vCPUs (AMD EPYC).", "r²SCAN single point, 5 runs (12 atoms, spin-polarised): from 22 s (75 k-points, light settings) to 67 s (245 k-points) on 4 vCPUs (Intel Xeon), summing to 3.5 min.", "r²SCAN single point, 4 runs (24 atoms, spin-polarised): from 18 s (64 k-points, light settings) to 40 s (128 k-points) on 16 vCPUs, summing to 1.9 min.", "r²SCAN relaxation (12 atoms, 128 k-points, spin-polarised, 6 steps): 16 s on 16 vCPUs (AMD EPYC).", "r²SCAN single point with band energies, 2 runs (12 atoms, 256 k-points, spin-polarised): 14 s (bands at 4 k-points) and 31 s (bands at 127 k-points) on 16 vCPUs (Intel Xeon).", "r²SCAN single point with band energies (12 atoms, 75 k-points, bands at 12 k-points, spin-polarised): 31 s on 4 vCPUs (Intel Xeon).", "r²SCAN+SOC single point with band energies, 2 runs (12 atoms, 75 k-points): 14 s (bands at 12 k-points) and 30 s (with a search for the band edges over many further k-points) on 16 vCPUs (Intel Xeon).", "Together these used 74 vCPU-minutes."]}}